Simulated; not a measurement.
{"formula": "VCr5Mn6", "space_group": "Cmmm", "property": "Bader charges", "method": {"name": "r²SCAN, with Bader's analysis of the density", "program": "our DFT code", "known_error": "In our tests on over 100 crystals, our DFT code's and VASP's mean charges of an element differed by 0.01 e in the median, and by about 0.3 e at most, in perchlorates, where our DFT code's match a calculation with all the electrons."}, "notes": ["A Bader charge is not an oxidation state: in a salt it's usually smaller, and in an alloy it also counts how the atoms share the space.", "Our own script averages the atoms' charges, and gives any maximum of the density on a bond between two like atoms of a non-metal or metalloid to those atoms.", "Electrons between the atoms, as in an electride, count as an atom's unless the density has a maximum there.", "The remaining notes are on the crystal's structure and ground state.", "r²SCAN puts the magnetic metals Cr, Fe and Co too low in energy beside many of their compounds, so one that has been made can seem unstable, most of all where that element is among its competing phases.", "r²SCAN can give a metal moments that are too large, or that the real one lacks, and can choose the wrong order.", "r²SCAN's large moments on Cr or Mn made several metals' volumes over 5% too large in our tests."], "structure": {"cell": {"a": 4.289, "b": 12.87, "c": 6.093}, "sites": [["V", "2a", 0, 0, 0], ["Cr", "2d", 0, 0, 0.5], ["Cr", "4i", 0, 0.3319, 0], ["Cr", "4j", 0, 0.3333, 0.5], ["Mn", "4l", 0, 0.5, 0.2476], ["Mn", "8n", 0, 0.1657, 0.2488]], "relaxed_in": "r²SCAN", "starting_structure": "a calculated one from the Alexandria database"}, "values": {"mean_charges_e": {"V": 0.55, "Cr": 0.14, "Mn": -0.21}, "mean_basin_volumes_Å3": {"V": 12.2, "Cr": 13.7, "Mn": 14.6}}, "ground_state": {"method": "r²SCAN", "program": "our DFT code", "energy_above_hull_meV_per_atom": 2, "magnetic_order": "ferrimagnetic"}, "run_times": {"this_property": ["Our DFT code, r²SCAN single point with Bader charges (12 atoms, 540 k-points, spin-polarised): 64 s on 16 vCPUs (Intel Xeon)."]}}